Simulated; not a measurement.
{"formula": "Sr3Cd8Ge4", "space_group": "I4/mmm", "property": "Seebeck coefficient against doping and temperature", "of": {"carriers": "electrons"}, "method": {"name": "Boltzmann equation at a constant relaxation time, on HSE06's bands with spin–orbit coupling, as our own script fitted them to its levels and r²SCAN's", "program": "The DFT code and BoltzTraP2 26.3.1", "known_error": "In our tests on five undoped semimetals at 300 K, it had the wrong sign in two, and missed the measured coefficients by 8 to 79 μV/K, while it gave another, Fe₂VAl, a false gap of about 1 eV. In later tests with the DFT code on ScAs and WSi₂, whose bands overlap by over 1 eV, it had the right signs, and missed their small coefficients by up to 7 μV/K. Our only test on a doped crystal whose bands overlap by over 0.1 eV in r²SCAN was Cu₃SbSe₄, which is really a semiconductor, and there it missed measured coefficients by up to 370 μV/K."}, "notes": ["Each mass is that of one parabolic band with as many electrons and the same conductivity or Seebeck coefficient. Those are of the electrons alone, and count the undoped crystal's own among them. The Seebeck mass is null where no such band was found.", "The values without an axis are for grains of all orientations side by side.", "While one sign of carrier conducts, the coefficient depends on how the relaxation time changes with energy, and not on its length. The second set of values has scattering in proportion to the density of states, which in doped crystals missed measurements by more, nearly always falling short, and sometimes had the wrong sign. Among undoped semimetals it had the measured sign in CoSi, NbP, NbAs, TaAs and ScAs, but on r²SCAN's bands not in Fe₂VAl.", "Doping only moves the Fermi level in the static crystal's bands, which is crude at 10²¹ per cm³. Phonon drag and polarons are left out, and whether the crystal can be so doped or so heated isn't calculated."], "caution": "Some of these results are doubtful; see the notes after them.", "structure": {"cell": {"a": 4.516, "c": 35.941}, "sites": [["Sr", "2a", 0, 0, 0], ["Sr", "4e", 0, 0, 0.3291], ["Cd", "4d", 0, 0.5, 0.25], ["Cd", "4e", 0, 0, 0.1303], ["Cd", "8g", 0, 0.5, 0.0816], ["Ge", "4e", 0, 0, 0.2039], ["Ge", "4e", 0, 0, 0.4651]], "relaxed_in": "r²SCAN", "starting_structure": "a calculated one from the Open Quantum Materials Database"}, "values": {"seebeck_coefficient_microvolt_per_K": null}, "ground_state": {"method": "r²SCAN", "program": "dft", "energy_above_hull_meV_per_atom": 0, "magnetic_order": "none"}, "notes_on_the_results": {"notes": ["The interpolation puts a band edge 46 meV beyond every calculated level, which is more than our check allows. So the figures are only a guide, and aren't counted as this crystal's values.", "The bands are r²SCAN's, corrected by a fit to HSE06's own levels at 48 k-points. Near the edges the fit misses a point that is left out of it by about 11 meV, on average.", "The bands have an overlap of 2.60 eV, against an overlap of 2.34 eV in r²SCAN with spin–orbit coupling. A narrow gap or an overlap can change much with the method, and these results with it.", "Within 0.3 eV of their bottom, the conduction bands have minima at a point near k = (0.5, 0.38, 0) (4 valleys) and at the zone-boundary point k = (0.5, 0.5, 0.5) (one valley, 0.23 eV higher). Here k is in the reciprocal axes of the conventional cell. Near the valence band's top the fit misses one of HSE06's own levels by 26 meV. Valleys with a barrier of under 15 meV between them count as one.", "BoltzTraP2 interpolated the bands from 611 k-points that symmetry leaves distinct, and misses further points in and around the overlap by about 9 meV.", "If the real crystal has a gap, even HSE06 may leave it too narrow or closed, since the structure was relaxed without one, which can move the bonds that set it.", "The undoped crystal's own electrons and holes change the coefficient by 10 μV/K or more up to 10²¹ per cm³ at 300 K, up to 10²¹ at 600 K and up to 10²¹ at 900 K, and the second set's often at heavier doping and lower temperature too. Those values, of which some even have their sign reversed, hang on the overlap, and on giving electrons and holes the same relaxation time.", "The undoped values hang on the overlap, and the coefficient above all on the assumption that electrons and holes have the same relaxation time. At 300, 600 and 900 K the two sets disagree even in its sign, so the bands alone don't settle it.", "No doping that was calculated gives the coefficient the carriers' own sign, so they have no power factor."]}, "run_times": {"this_property": ["r²SCAN+SOC single point with band energies, 15 runs (15 atoms, 243 k-points): from 54 s (bands at 6 k-points) to 3.2 min (bands at 62 k-points) on 16 vCPUs (Intel Xeon), summing to 30 min.", "Gaussian-process model of a hybrid's correction to the bands, 4 runs: 1 to 2 s each on 4 vCPUs (AMD EPYC), summing to 6 s.", "HSE06+SOC single point with band energies, 7 runs (15 atoms, 25 k-points, bands at 6 k-points, light settings): 2.6 to 5.3 min each on 16 vCPUs (Intel Xeon), summing to 24 min.", "BoltzTraP2, band interpolation and Boltzmann transport (15 atoms, 21 bands, 611 irreducible k-points): 19 s on 4 vCPUs (AMD EPYC).", "BoltzTraP2, band interpolation and search for valleys (15 atoms, 21 bands, 611 irreducible k-points): 14 s on 4 vCPUs (AMD EPYC).", "Together these used 15 vCPU-hours."]}}